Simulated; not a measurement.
{"formula": "NaYMnWO6", "space_group": "P2_1", "property": "orbital make-up of the electronic states", "method": {"name": "r²SCAN+U (U = 1.7 eV on Mn and 3 eV on W), with Löwdin's projections of the states", "program": "our DFT code", "known_error": "In our tests on eleven compounds of Cr to Ni, VASP's U, which acts on other orbitals than our DFT code's, gave the d states 1 to 9 points more of the valence edge, in one made the lowest empty state another band's, and moved the d states' centre up by up to 0.4 eV and the anion's p down by up to 0.6 in the five where those were compared, while another choice of orbitals often changes a share by 10 to 60% of itself."}, "notes": ["Our DFT code projects the states on free atoms' orbitals, made orthogonal by Löwdin's method, and our own script averages over energy, so counts and shares are approximate.", "A shell's centre is the mean energy of the middle 80% of its filled states, over all its element's atoms, and its marks are the means around their 10% and 90% points. Its count includes its share of the bonds, so a formally empty shell has one too.", "What a shell has below the lowest energy that is counted, as in the 2s bands of N, O and F, is left out, so its count can be short.", "Energies are from the valence-band top, and states are counted down to −12 eV. A shell may have gaps between its marks, so its centre is a mean and needn't be a level. Weight in a distant band can pull a mark far out, and the centre too.", "The U lowers the filled states of the shell that it acts on and raises the empty ones, so these figures depend on its size.", "The shares of the highest filled and the lowest empty state are means over any states that are degenerate with them. Those within 0.3 eV can differ, since a flatter band nearby can outweigh that state.", "The rest of the states lies in shells that aren't named, such as most elements' outer s, or in no orbital, as between the atoms. Most metals' empty p shells aren't projected on, so their neighbours' counts and shares take in part of that weight.", "The d shell of Y is wide enough to take in part of the neighbours' states, so its weight in the filled states can be too high.", "These states are calculated without spin–orbit coupling, which would split W 5d.", "The remaining notes are on the crystal's structure and ground state.", "In our tests on oxides of divalent Mn or Ni, the gap in r²SCAN with a U was mostly too narrow, by up to 1.8 eV.", "With spin–orbit coupling a gap in r²SCAN+U is usually too narrow, so it needn't be nearer the real one than the gap without.", "r²SCAN+U can choose the wrong magnetic order, or give one to a crystal that really has none."], "caution": "The crystal's structure or ground state is in some doubt; see the notes after the results.", "structure": {"cell": {"a": 5.393, "b": 5.586, "c": 7.897, "beta": 90.22}, "sites": [["Na", "2a", 0.2483, 0, 0.499], ["Y", "2a", 0.234, 0.1001, 0.9989], ["Mn", "2a", 0.2519, 0.545, 0.7432], ["W", "2a", 0.263, 0.5346, 0.2594], ["O", "2a", 0.0306, 0.8428, 0.8193], ["O", "2a", 0.0689, 0.808, 0.1792], ["O", "2a", 0.1694, 0.5729, 0.48], ["O", "2a", 0.3637, 0.4923, 0.0066], ["O", "2a", 0.4092, 0.2303, 0.2844], ["O", "2a", 0.4395, 0.1994, 0.724]], "relaxed_in": "r²SCAN+U (U = 1.7 eV on Mn and 3 eV on W)", "starting_structure": "a calculated one from the Materials Project"}, "values": {"filled_shells": {"Y 4d": {"electrons_per_atom": 1.1, "centre_eV": -3.98, "lower_mark_eV": -6.1, "upper_mark_eV": -2.1}, "Mn 3d": {"electrons_per_atom": 5.1, "centre_eV": -2.31, "lower_mark_eV": -5.0, "upper_mark_eV": -0.2}, "W 5d": {"electrons_per_atom": 3.0, "centre_eV": -5.5, "lower_mark_eV": -6.3, "upper_mark_eV": -3.4}, "O 2p": {"electrons_per_atom": 5.0, "centre_eV": -3.57, "lower_mark_eV": -5.9, "upper_mark_eV": -1.8}}, "shares_within_0.3_eV_of_the_valence_band_top_percent": {"Mn 3d": 51, "O 2p": 40, "W 5d": 4, "Y 4d": 1, "the rest": 5}, "shares_within_0.3_eV_of_the_conduction_band_bottom_percent": {"W 5d": 61, "O 2p": 24, "Mn 3d": 4, "Y 4d": 3, "the rest": 7}, "shares_of_the_highest_filled_state_percent": {"Mn 3d": 50, "O 2p": 42, "W 5d": 2, "Y 4d": 1, "the rest": 5}, "shares_of_the_lowest_empty_state_percent": {"W 5d": 61, "O 2p": 23, "Mn 3d": 6, "Y 4d": 3, "the rest": 7}}, "ground_state": {"method": "r²SCAN+U", "program": "our DFT code", "energy_above_hull_meV_per_atom": 0, "magnetic_order": "antiferromagnetic"}, "notes_on_the_results": {"notes": ["The remaining notes are on the crystal's structure and ground state.", "The ground state's band edges weren't searched for again with spin–orbit coupling, so its gap with that may be too wide."]}, "run_times": {"this_property": ["Our DFT code, r²SCAN+U single point with density of states (40 atoms, 45 k-points, 490-point k-mesh for the density of states, spin-polarised): 5.3 min on 16 vCPUs (AMD EPYC)."]}}